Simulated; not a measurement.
{"formula": "Ba4PtTi2O10", "space_group": "Cmce", "property": "point defect", "of": {"defect": "Pt vacancy"}, "method": {"name": "r²SCAN supercell at one k-point, searched from several starting structures in PBEsol, corrected for its size, and set against HSE06's band edges", "program": "VASP 6.6.1, with our DFT code for the band edges and the permittivity, and pydefect 0.10.1 for the correction", "known_error": "This sort of defect wasn't checked systematically, but donors' levels deeper than 0.1 eV were 0.4 eV from measured ones on average, and anion vacancies' 0.6 eV, and localised holes were up to 0.8 eV too deep; formation energies were 0.5 eV off for Schottky and Frenkel pairs, nearly all in halides, and a like calculation of neutral oxygen vacancies was 0.8 eV off."}, "notes": ["Charges from +2 to −4 were calculated, in a supercell of 102 atoms whose images lie 11.0 Å apart. There, at one mean-value k-point, away from Γ, VASP relaxed 37 defect structures with PBEsol, and then, with r²SCAN, the best at each charge that the defect held. A relaxation stops, often at its first step in the second functional, once it is predicted to gain under 4 meV more in the first or 8 meV in the second, and that gain is counted. One that runs out of steps may have up to 50 meV left. The size correction (after Kumagai and Oba) uses a static permittivity of 17 to 35 by axis.", "At a charge of −2 or above, the vacancy's holes can bond the anions around it in many ways. So further starting structures brought those anions together, or moved one towards the empty site. The most promising new structures, if any, were also relaxed in r²SCAN, and count where it finds them clearly lower. A still lower one isn't ruled out.", "The remaining notes are on the crystal's structure and ground state.", "In our tests on compounds of Rh, Ir, Pd, Pt or Au with oxygen or a halogen, the gap in r²SCAN was typically 30 to 50% narrower than HSE06's, which may itself be too wide.", "With spin–orbit coupling a gap in r²SCAN is usually too narrow, so it needn't be nearer the real one than the gap without."], "caution": "Some of these results are doubtful; see the notes after them.", "values": {"host_band_gap_eV": 3.71, "stable_charges": [2, 0, -3, -4], "further_charges_may_be_stable": true, "transition_levels": [{"charges": "+2/0", "above_valence_band_eV": 0.58, "below_conduction_band_eV": 3.12}, {"charges": "0/-3", "above_valence_band_eV": 0.91, "below_conduction_band_eV": 2.8}, {"charges": "-3/-4", "above_valence_band_eV": 1.02, "below_conduction_band_eV": 2.69, "kind": "hole localised at the defect"}], "formation_energy_with_fermi_level_at_valence_band_top_eV": {"+2": 3.33, "+1": 3.98, "0": 4.5, "-2": 6.38, "-3": 7.21, "-4": 8.23}, "formation_energy_with_fermi_level_in_mid_gap_eV": 0.82, "growth_for_these_energies": {"favours_the_defect": "most", "chemical_potentials_from_elements_at_0_K_eV": {"Pt": -1.01}, "in_equilibrium_with": ["O₂ gas at 1000 K and 1 bar", "solid Ba₂TiO₄ from the Materials Project"]}, "opposite_growth": {"chemical_potentials_from_elements_at_0_K_eV": {"Pt": 0.0}, "in_equilibrium_with": ["elemental Pt"], "adds_to_formation_energy_eV": 1.01}, "unpaired_electrons": {"+2": 0, "0": 0, "-3": 1, "-4": 0}, "capture_of_a_carrier": {"charge_before": -3, "captures": "electron", "zero_phonon_line_eV": 2.68, "relaxation_energy_eV": 0.95, "mean_phonon_energy_meV": 48, "huang_rhys_factor": 19.8, "classical_barrier_to_nonradiative_capture_eV": 0.79, "emission_peak_if_radiative_eV": 1.73, "emission_width_at_300_K_eV": 0.59}}, "structure": {"cell": {"a": 5.786, "b": 13.403, "c": 13.134}, "sites": [["Ba", "8f", 0, 0.0306, 0.3593], ["Ba", "8f", 0, 0.2346, 0.1049], ["Pt", "4a", 0, 0, 0], ["Ti", "8f", 0, 0.1368, 0.8444], ["O", "8e", 0.25, 0.3767, 0.25], ["O", "8f", 0, 0.0352, 0.151], ["O", "8f", 0, 0.2302, 0.351], ["O", "16g", 0.2251, 0.1095, 0.9615]], "relaxed_in": "r²SCAN", "starting_structure": "a calculated one from the Materials Project"}, "ground_state": {"method": "r²SCAN", "program": "our DFT code", "energy_above_hull_meV_per_atom": 0, "magnetic_order": "none"}, "notes_on_the_results": {"notes": ["Aligned by the mean electrostatic potential, HSE06's valence-band top lies 0.85 eV below r²SCAN's, and its conduction-band bottom 0.46 eV above r²SCAN's, whose gap is 2.40 eV with the supercell's settings. These values leave out spin–orbit coupling, which narrows the ground state's gap by 0.11 eV. Unless it is said below, a deep level stays put while those edges move, so its depth changes by that edge's shift.", "The level (+2/0) takes more than one electron at once, but there the charge +1 lies 0.07 eV higher, so near that a negative U isn't shown. The level (0/−3) is where those two charges cross, but the charge −1 may be stable between them, since its hole might trap itself in so polar a crystal, and no distortion that would trap it was calculated. The charge of 0 may not be stable at all, since the state at a charge of −1 may lie lower. At the level (−3/−4) the hole is localised on a single O (one with 4 Ba and 1 Ti neighbours). Its energy is taken from the orbital that it empties, in the distorted cell with that orbital filled, since r²SCAN would spread it out, and moves with the valence-band top from r²SCAN to HSE06.", "At a charge of −4, its 6 nearest O (at first 2.03 Å away) move about 0.15 Å outwards. At a charge of 0, one O atom nearby moves 1.6 Å towards the site, and then has 2 O at 1.47 Å. At a charge of +2, one O atom nearby moves 1.5 Å towards the site, and then has 2 O at 1.48 Å, and 5 atoms have between them formed 3 O–O bonds of 1.48 to 1.51 Å. At a charge of −3 the defect has the localised hole. 78% of its orbital is on one O. The O's bond to Ti, of 1.96 Å, lengthens by 0.27 Å, and its 4 bonds to Ba, of 2.60 to 2.83 Å, lengthen by between 0.01 and 0.09 Å.", "At a charge of −2 it or the atoms near it can rearrange, but the best such structure that was found misses being stable by 0.08 eV where it comes nearest: its 6 nearest O (at first 2.03 Å away) move by up to 0.3 Å outwards and 0.5 Å inwards, and two O have formed a bond of 1.53 Å.", "At a charge of −3 the defect can capture an electron from the conduction-band bottom, which frees 2.68 eV. The atoms then move, by 3.4 amu^½ Å in mass-weighted distance, and give 0.95 eV to phonons, so the emission peaks at 1.73 eV. Of that relaxation, 0.28 eV is the correction for the cell's size, mostly for the ions' polarisation beyond it. The motion and its forces are only those within the cell. By the forces that set off that motion, the phonons' mean energy is 48 meV, and so the Huang–Rhys factor is 20. That makes the band 0.50 eV wide at half its height in the cold, and 0.59 eV at 300 K. The two states' parabolas cross 0.79 eV up, which is the classical barrier to capture without light. Any error in HSE06's gap passes into these energies. Stiff modes rule the phonons' mean energy, so the Huang–Rhys factor is a lower bound. The electron is taken from its band's edge, though by this method it first traps itself in this crystal, by 0.23 eV, which would lower the zero-phonon line by as much. In our tests in GaN, this method's emission peaks were 0.15 to 0.9 eV too low.", "These further numbers aren't settled. By r²SCAN's own states, at +2, +1, 0, −2 and −4, without the trapped one, (0/−4) lies 0.93 eV above the valence-band top. With a calculated band mass of 3 free-electron masses, a hydrogen-like model would bind the hole at a charge of −1 by roughly 0.29 eV, though it doesn't hold for so tight an orbit.", "By this method a hole also traps itself in the perfect crystal, by 0.55 eV, so no more than the rest of its depth binds it to the defect.", "O₂ is taken as no richer than at 1000 K and 1 bar, and all else is at 0 K. With the Fermi level less than 1.65 eV below the conduction-band bottom its energy is below zero, so it would form until it had pushed the Fermi level back.", "The size correction reaches 1.7 eV, so the energy at a charge of −4 is less sure. The level (+2/0) lies inside r²SCAN's own valence band, and would leave the gap if it moved with that edge to HSE06's. By this method, the last hole at a charge of +2 is bound hardly more deeply, if at all, than one that traps itself in the perfect crystal, which gains 0.55 eV with its self-interaction avoided. So it may belong or pass to the host, and that charge may not be stable. Only the nearest neighbours are listed, so longer bonds may be left out. In such a compound of Pt and Ti, HSE06's gap may be too wide as well as too narrow, and the levels' depths err with it. The edges' error also passes into the formation energies of charged states, and of those with a shallow or localised carrier.", "The remaining notes are on the crystal's structure and ground state.", "The ground state's band edges weren't searched for again with spin–orbit coupling, so its gap with that may be too wide."]}, "run_times": {"this_property": ["Our DFT code, HSE06 single point with band energies (34 atoms, 24 k-points, bands at 1 k-point): 3.3 min on 32 vCPUs (AMD EPYC).", "Our DFT code, r²SCAN single point with band energies (34 atoms, 75 k-points, bands at 4 k-points): 15 s on 16 vCPUs (AMD EPYC).", "Our DFT code, r²SCAN DFPT Γ-point phonons, permittivity and Born charges with their ground state (34 atoms, 30 k-points, further k-points of its own for the field's response): 3.3 min on 16 vCPUs (AMD EPYC).", "pydefect, finite-size charge corrections, 34 runs: 2 to 6 s each on 4 vCPUs, summing to 98 s.", "Its runs, timed or not, include those on the perfect crystal, and any on an element, but not those behind its hull of competing phases."]}}